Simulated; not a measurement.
{"formula": "PrRh2Ge2", "space_group": "I4/mmm", "property": "optical response and colour of a metal", "method": {"name": "r²SCAN", "program": "our DFT code", "known_error": "In our tests on 21 metals, its reflectance near 633 nm missed the measured one by 4 percentage points in the median, but by 19 to 28 in copper, TiN and AuAl₂, and in an earlier test by 38 in VN."}, "notes": ["The spectrum is that of independent particles, without local fields or spin–orbit coupling. The free electrons' damping isn't calculated, but taken as 0.1 eV. The transitions between bands are smeared by 0.1 eV, and their lifetimes, which would smooth peaks and dips, are left out.", "A reflectance is a flat surface's at normal incidence, and the colour is that of its mirror reflection in daylight. They and ε are means over polarisations. The film is free-standing and has that mean ε, and the sunlight is AM1.5G. The sphere is far smaller than the wavelength, and a value for a range is a mean over photon energy.", "The 4f electrons of Pr are held in the core, so every transition from or to them is missing.", "The lowest plasmon is taken as the first energy at which ε₁ rises through zero with an ε₂ under 2, or under 5 if that zero is sharp. The strongest peak of energy loss can lie far higher. Over 8 eV ε₁ often grazes zero, so the plasmon can be many eV wide, and another zero could have counted. Its energy hasn't been tested against measurement.", "The remaining notes are on the crystal's structure and ground state.", "Pr is calculated as trivalent, with its 4f electrons held in the core, so their moment and levels are left out. Its PAW file is pslibrary's, regenerated with an added f projector that was set by agreement with VASP."], "caution": "The crystal's structure or ground state is in some doubt; see the notes after the results.", "values": {"unscreened_plasma_energy_of_free_electrons_eV": 4.1, "least_unscreened_plasma_energy_over_polarisations_eV": 3.37, "polarisation_of_plasmon_and_onset": "along c", "lowest_plasmon_eV": 14.38, "interband_onset_eV": null, "reflectance_percent": {"450 nm": 42, "550 nm": 44, "633 nm": 50, "650 nm": 51}, "permittivity_at_633_nm": {"ε1": -0.2, "ε2": 15}, "interband_ε2": {"0.5 eV": 48, "0.75 eV": 33, "1 eV": 29, "1.25 eV": 23, "1.5 eV": 18, "2 eV": 15, "3 eV": 11, "5 eV": 8.9}, "plasmonic_quality_−ε1/ε2_at_633_nm": 0.01, "colour_CIELAB": {"L*": 73, "a*": 4, "b*": 3, "C*": 5}, "sunlight_absorbed_by_an_opaque_piece_percent": 45, "daylight_through_a_10_nm_film_percent": 33, "width_of_hyperbolic_range_eV": 0.0, "absorption_of_a_small_sphere_in_water_um2_per_um3": {"400 to 700 nm": 18, "700 to 1350 nm": 6.2}, "mean_interband_ε2_from_800_to_2500_nm": 29}, "structure": {"cell": {"a": 4.165, "c": 10.539}, "sites": [["Pr", "2a", 0, 0, 0], ["Rh", "4d", 0, 0.5, 0.25], ["Ge", "4e", 0, 0, 0.3739]], "relaxed_in": "r²SCAN", "starting_structure": "a measured one from the Crystallography Open Database"}, "ground_state": {"method": "r²SCAN", "program": "our DFT code", "energy_above_hull_meV_per_atom": 0, "magnetic_order_without_4f_moments": "none"}, "notes_on_the_results": {"notes": ["The free electrons' plasma energy is 4.10 eV (3.4 across c and 5.3 along c). The plasmon is given for light polarised along c, where the crystal conducts best. That polarisation's ε₁ first rises through zero at 2.37 eV, but with an ε₂ of 7.4 that is too damped to count as a plasmon. The lowest zero that is sharp, or has little loss, is the plasmon at 14.38 eV.", "For light polarised along c, the ε₂ of the transitions between bands is already over 1 at 0.3 eV, the lowest energy that is looked at, so no onset is given. A clear window, in which it stays under 1 just above the plasmon, is looked for only where the plasmon lies under 5 eV.", "At 633 nm, by axis, ε is 0.95 + 18i across c and −2.5 + 9.4i along c. Depending on the polarisation, it reflects 52% across c and 48% along c, a contrast of 4 points.", "The absorption of a small sphere of it in water has no strong, clear peak between 0.5 and 5 eV, but rises to 49 μm² per μm³ by 5 eV. The sphere's plasmon needs ε₁ near −3.5 and a small ε₂.", "From 0.57 eV to 2.36 eV, ε₁ is negative for one polarisation and positive for another, and that is the widest of several such stretches. But to count as hyperbolic it has to be larger in size than ε₂ in both, and no such range is 0.05 eV wide. Within that stretch it comes nearest at 0.80 eV, where ε is 13 + 31i across c and −62 + 41i along c.", "The remaining notes are on the crystal's structure and ground state.", "Learned potentials relaxed some other structures of this formula and put them higher, and DFT didn't calculate them, so one may still be lower."]}, "run_times": {"this_property": ["Our DFT code, r²SCAN single point with independent-particle optics (5 atoms, 800 k-points, 43 empty bands): 7.5 min on 4 vCPUs (AMD EPYC)."]}}